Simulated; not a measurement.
{"formula": "Sm3Os", "space_group": "Pnma", "property": "plasma frequency and Fermi velocity", "method": {"name": "r²SCAN", "program": "Our DFT code and BoltzTraP2 26.3.1", "known_error": "In our tests on 28 metals, its plasma frequencies missed the measured ones by 13% in the median and were mostly too high, most of all in the magnets Fe and FeSn, at 1.7 and 2.6 times the measured."}, "notes": ["BoltzTraP2 interpolated the bands from 560 irreducible k-points. The sums over the Fermi surface are at 300 K, without spin–orbit coupling. The plasma frequency is Drude's, unscreened. All electrons are taken to have one mean free path λ, which isn't calculated. Correlations that make electrons heavier are left out.", "The remaining notes are on the crystal's structure and ground state.", "Sm is calculated as trivalent, with its 4f electrons held in the core, so their moment and levels are left out. Its PAW file is pslibrary's, regenerated with an added f projector that was set by agreement with VASP.", "The ground state's values with spin–orbit coupling are our DFT code's without it, plus the changes that VASP finds in r²SCAN, since our DFT code can't add it with our PAW files that hold 4f electrons in the core."], "structure": {"cell": {"a": 7.435, "b": 9.354, "c": 6.502}, "sites": [["Sm", "4c", 0.0456, 0.25, 0.1345], ["Sm", "8d", 0.1735, 0.0657, 0.6718], ["Os", "4c", 0.3875, 0.25, 0.9611]], "relaxed_in": "r²SCAN", "starting_structure": "a calculated one from the Materials Project"}, "values": {"plasma_frequency_eV": 1.98, "rms_fermi_velocity_1e5_m_per_s": 2.49, "resistivity_times_mean_free_path_1e-16_ohm_m2": 33.9, "lowest_plasma_frequency_eV": 1.85, "highest_plasma_frequency_eV": 2.13, "resistivity_times_mean_free_path_along_best_axis_1e-16_ohm_m2": 31.6, "resistivity_times_mean_free_path_along_worst_axis_1e-16_ohm_m2": 36.8}, "ground_state": {"method": "r²SCAN", "program": "our DFT code", "energy_above_hull_meV_per_atom": 0, "magnetic_order_without_4f_moments": "none"}, "notes_on_the_results": {"notes": ["The plasma frequency is 2.13 eV along a, 1.95 along b and 1.85 along c, with a root mean square of 1.98. On their own k-mesh, these sums have 0.68 states per eV and atom at the Fermi level.", "The resistivity times λ is 31.6 × 10⁻¹⁶ Ω m² along a, 33.7 along b and 36.8 along c, with a harmonic mean of 33.9."]}, "run_times": {"this_property": ["Our DFT code, r²SCAN single point with band energies, 7 runs (16 atoms, 96 k-points): from 13 s (bands at 39 k-points) to 61 s (bands at 320 k-points) on 16 vCPUs (AMD EPYC), summing to 4.2 min.", "BoltzTraP2, band interpolation and Boltzmann transport, 4 runs (16 atoms, 12 bands): from 2 s (92 irreducible k-points) to 4 s (560 irreducible k-points) on 4 vCPUs (AMD EPYC), summing to 12 s.", "Together these used 69 vCPU-minutes."]}}